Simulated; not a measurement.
{"step": "SiI2* → SiI* + I*", "face": "NiSi₂(111)", "about": "Part of a network of reactions for the thermal atomic layer deposition of NiSi2 on itself. The slab was cut from the crystal at rev-vdW-DF2's lattice (a = 5.437 Å), and is 10.9 Å thick, with its lowest 50% of atoms held and Si outermost. In rev-vdW-DF2 it had the lowest surface energy of 18 endings of 9 low-index faces that aren't polar, each in its smallest cell, at chemical potentials midway between those of the film's equilibria with its two neighbouring solids. In rev-vdW-DF2's tests of this slab with Cl, CO and an adatom, a finer k-mesh than the energies' moved an energy of adsorption by up to 0.02 eV (2.5%), a wider cell (where the site was the same) by 0.009 eV (1.1%), and more held layers by 0.01 eV (1.2%), where the percentages are of those energies' mean size.", "method": "Plane-wave PAW DFT in our DFT code. rev-vdW-DF2 made the structures and vibrations, from starts that learned potentials proposed, and r²SCAN+rVV10, optB88-vdW and RPBE are single points on those structures. optB88-vdW is close kin to rev-vdW-DF2, so their agreement shows little, and RPBE has no dispersion, so it binds large fragments too weakly. A star marks what is adsorbed. Each fragment is alone in its cell on a clean face, where a film that grows is crowded and rough. Energies are electronic, with no zero-point energy unless they say so. The slab is Ni36Si72, with its lowest 54 atoms held, in a cell of 1.15 nm² by 27.5 Å, with a dipole correction. Its k-mesh is 2×2 shifted for structures and 3×3 shifted for energies, which are extrapolated from a Gaussian smearing of 0.2 eV. Each energy had a search for lower electronic states. rev-vdW-DF2's also tested for a magnet, and the other methods have spin only where it found one. Wavenumbers are with the slab held still, so by the reduced mass the stretch of a bond to one of its atoms is too low, by up to about half where that atom is much the lighter. Reactants and products are each at their lowest found, and apart, from runs that aren't among those timed here. Free molecules and solids were relaxed in rev-vdW-DF2 too, in cells and meshes of their own, and each method has one cutoff for them and the slab. Atoms count as bonded within 1.22 times the sum of their covalent radii plus 0.1 Å, and hollows of different stacking aren't told apart.", "search": "The learned potential PET-MAD began 18 scans and 40 guesses with the bonds half made, and refined the lowest, which it also tried at 24 other places. Another learned potential climbed from 32 copies of the lowest tops. DFT tried 2 of the lowest paths, and a lower one may exist. Moves between sites and conformers are taken to be faster than the step. One calculator jumped between all these structures, which is the likely cause of any warning on its trajectory's energy.", "known_errors": ["Against 15 barriers of small molecules on Ru, Rh, Ir and NiAl, derived from measurements (three are those of functionals that match molecular beams, one of them RPBE), the mean absolute error was 0.41 eV (46% of the mean size) in rev-vdW-DF2, 0.50 (55%) in r²SCAN+rVV10, 0.35 (39%) in optB88-vdW and 0.16 (18%) in RPBE. On average rev-vdW-DF2 put the 7 from the gas 0.56 eV (77%) too low, the 5 splittings on the surface 0.29 eV (31%) too low and the 3 recombinations 0.28 eV (22%) too high. In rev-vdW-DF2, 29 differences between them of over 0.2 eV (0.87 on average) were 58% off, and 86% had the right sign. So rev-vdW-DF2 missed our pass mark (0.2 eV and 25%, with differences under 50% off and 85% right in sign). RPBE met it. Trends between faces are barely tested. No measured case had a halogen, a precursor or a large ligand, or was on Mo or a silicide.", "A random 162 steps were searched again on PET-MAD alone, about three times as hard and from another seed. In rev-vdW-DF2 its top was over 0.1 eV lower (about 14% of a typical barrier) in 24, and that much higher in 11. Only 10 of the lower ones were converged saddles that lead to the products, and those were at most 0.5 eV lower.", "As a test of the program alone, VASP made r²SCAN+rVV10 single points on the same structures for 1099 steps of smaller fragments without spin. Its barriers differed from our DFT code's by a mean 0.004 eV (0.6% of their mean size), and by at most 0.03."], "outcome": "On the lowest proposed path DFT found no saddle, and its start relaxed straight to the products. The top is no stationary point: DFT relaxed it with its reacting coordinates held where PET-MAD's path was highest, and with springs on any other bond within the adsorbate that was about to part.", "top_above_the_free_molecule_eV": {"rev-vdW-DF2": -2.13, "r²SCAN+rVV10": -2.39, "optB88-vdW": -2.14, "RPBE": -1.35, "range": "1.04 eV, 52% of their mean size (0.26 eV without RPBE)", "signs": "agree"}, "rates": {"about": "By transition-state theory, at kT/h over the highest in free energy of the top and the two sides, with no tunnelling, diffusion or count of equivalent paths. Where two fragments meet, a constant is per site, and is to be multiplied by both coverages. The adsorbate's atoms vibrate harmonically on a rigid slab, with imaginary modes and those under 50 cm⁻¹ raised to that, which understates the entropy of what is loosely bound.", "°C": [200, 300, 400], "backward": {"rev-vdW-DF2_zero_point_change_to_the_top_eV": 0.0, "rev-vdW-DF2_prefactor_over_the_top_at_300_°C_per_s": "1.4e+12", "log10_rate_constant_per_s": {"rev-vdW-DF2": [9.2, 9.7, 10.0], "r²SCAN+rVV10": [8.6, 9.2, 9.6], "optB88-vdW": [9.2, 9.7, 10.1], "RPBE": [9.9, 10.3, 10.6], "range": [1.3, 1.1, 1.0], "range_without_RPBE": [0.6, 0.5, 0.5]}}}, "in_rev-vdW-DF2": {"apart": {"I*": "I to 1 Si", "SiI*": "Si to 1 Ni and 2 Si; I to 1 Si"}, "along_the_path": {"top": {"eV_against_the_top_on_the_structures_mesh": 0.0, "parting_I1–Si2_Å": 2.68, "bonded": "I to 1 Si; Si to 1 Ni and 2 Si"}, "after": {"eV_against_the_top_on_the_structures_mesh": -0.32, "parting_I1–Si2_Å": 3.99, "bonded": "I to 1 Si (×2); Si to 1 Ni and 2 Si"}}, "at_the_top": {"bonds_to_the_slab_Å": {"I1–Si(s)": [3.02], "Si2–Si(s)": [2.41, 2.41], "Si2–Ni(s)": [2.75]}, "own_bonds_Å": {"I1–Si2": 2.68, "Si2–I3": 2.49}, "bader_charge_e": -0.17, "bader_charges_e": {"I1": -0.32, "Si2": 0.57, "I3": -0.42}, "work_function_eV": {"clean": 4.74, "with_it": 4.88}, "d_band_centre_of_the_bonded_atoms_when_clean_eV": -2.67, "largest_move_of_a_slab_atom_Å": 0.17, "wavenumbers_cm-1": "10i 25 35 44 58 90 224 273 367", "structure_Å": "I1 0.00 0.00 2.90; Si2 2.03 -1.17 1.61; I3 3.56 -2.05 3.36; Si(s) -0.85 0.50 0.05; Ni(s) 3.04 -1.75 -0.88; Si(s) 1.07 -2.76 0.07; Si(s) 2.93 0.45 0.07"}}, "notes": ["SiI2* has no energy, as it relaxed to SiI* + I*.", "No barrier was sought between the gas and its adsorbed state."], "run_times": ["a search for a fragment's poses with the learned potential PET-MAD (111 atoms): 672 s on 16 vCPUs (Intel Xeon).", "a search for a step's saddles with the learned potential PET-MAD (111 atoms): 1,010 s on 16 vCPUs (AMD EPYC).", "rev-vdW-DF2 search for a saddle and its ends in our DFT code, with the learned potential PET-MAD choosing the steps (111 atoms): 1,081 s on 16 vCPUs (AMD EPYC).", "rev-vdW-DF2 relaxation of a slab in our DFT code (108 atoms): 33 s on 16 vCPUs (AMD EPYC).", "rev-vdW-DF2 single point on a slab in our DFT code, with a search for lower electronic states, 3 runs (108 to 111 atoms): 26 to 305 s each on 16 vCPUs (AMD EPYC).", "r²SCAN+rVV10 single point on a slab in our DFT code, with a search for lower electronic states, 2 runs (108 to 111 atoms): 128 to 265 s each on 16 vCPUs (AMD EPYC, Intel Xeon).", "optB88-vdW single point on a slab in our DFT code, with a search for lower electronic states, 2 runs (108 to 111 atoms): 47 to 109 s each on 16 vCPUs (AMD EPYC).", "RPBE single point on a slab in our DFT code, with a search for lower electronic states, 2 runs (108 to 111 atoms): 45 to 60 s each on 16 vCPUs (AMD EPYC).", "searches for saddles and their ends with a learned potential, and not DFT (111 atoms): 5 s on one shared H100.", "rev-vdW-DF2 force constants of an adsorbate by finite differences in our DFT code (111 atoms): 287 s on 16 vCPUs (AMD EPYC)."]}